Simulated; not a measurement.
{"material": "amorphous Sn₅₈Zn₂₃In₁₉ oxide", "family": "amorphous oxide semiconductors", "design": {"base": "Sn", "second": "Zn", "second_percent": 23, "third": "In", "third_percent": 19, "fourth": null, "fourth_percent": 0}, "nominal_atomic_percent": {"In": 7.1, "O": 62.62, "Sn": 21.68, "Zn": 8.6}, "method": "One cell of this glass, which learned potentials quenched from the melt and DFT then relaxed. One cell's values scatter about the glass's. Springs kept the hot anions from pairing. So fast a quench leaves more disorder than a real glass has, and the composition may really crystallise or unmix. VASP then calculated the cells in r²SCAN+rVV10 at one k-point, without spin. A cell counts as relaxed if no force is over 0.15 eV/Å. A learned potential proposes how the ions follow a strain or a field, and directions in which it slides are pinned. That can leave one cell's modulus a fifth too high. The moduli are Voigt's averages, an upper bound. Neighbours are counted within 1.32 times the cation's usual distance to its three nearest anions, and their means are over the cations. The mean bond length averages each kind of bond's median. The formation energy is from the elements' crystals and molecules, whose runs had their own cutoff and k-meshes, with no correction. The electrons' responses are plain r²SCAN's. ε∞ is from our DFT code, by perturbation theory on a 3×3×3 mesh, with the cells as VASP had relaxed them. The ions' part of κ is VASP's, with Born charges from a finite field at one k-point. The spectrum is VASP's, of independent electrons on a 3×3×3 mesh, with the empty bands raised by HSE06's shift. Tauc's line is fitted where α is 30,000 to 200,000 per cm, and no gap is given where it ends well below the cells' lowest transitions. The index is at 633 nm, from our DFT code's ε∞, with that spectrum's dispersion.", "check_against_measurements": {"summary": "Against measurements on dense films and bulk glasses of oxides and oxynitrides, this method's mean error, and its root-mean-square error in a change, were: density 1% low and 5% (45 cases); Young's modulus 18% low and 21% (29 cases); index 1% high and 3% (34 cases); dielectric constant κ 3% low and 37% (76 cases); Tauc gap 13% low and 23% (31 cases, and 1 with no value). Over amorphous materials of all sorts, they were 1% high and 2% for 50 bond lengths, and 1% high and 13% for 53 coordination numbers. No formation energy or thermal conductivity was compared. Those cases had ε∞ from VASP's finite field at one k-point, so the index and κ with our DFT code's ε∞ haven't been compared with measurements.", "properties": {"density": {"bar": "met", "least_change_taken_as_resolved": "12%"}, "Young's modulus": {"bar": "missed, with an error in a change of 21% (23% among films), against a bar of 11% and 64% for predicting no change", "least_change_taken_as_resolved": "26%"}, "refractive index": {"bar": "missed, with an error in a change of 4.1% among films, against a bar of 3.5% and 19% for predicting no change", "least_change_taken_as_resolved": "7%"}, "dielectric constant κ": {"bar": "missed, with an error in a change of 37% (45% among films), against a bar of 15% and 90% for predicting no change", "least_change_taken_as_resolved": "57%"}, "mean bond length": {"bar": "missed, with an error in a change of 2.7% among films, against a bar of 2% and 22% for predicting no change", "least_change_taken_as_resolved": "4%"}, "mean coordination number": {"bar": "missed, with an error in a change of 13% (15% among films), against a bar of 10% and 69% for predicting no change", "least_change_taken_as_resolved": "17%"}}}, "atoms_in_the_cell": {"In": 8, "O": 64, "Sn": 22, "Zn": 8}, "density_g_per_cm3": 6.693, "youngs_modulus_gpa": 130.542, "mean_coordination": 5.711, "mean_bond_length_angstrom": 2.086, "formation_energy_ev_per_atom": -1.735, "static_dielectric_constant": 14.994, "refractive_index": 2.194, "bulk_modulus_gpa": 124.292, "shear_modulus_gpa": 49.263, "electronic_dielectric_constant": 4.52, "hse06_gap_between_levels_at_gamma_ev": 1.824, "failures": [], "structure_from_the_learned_potential": {"cubic_cell_side_angstrom": 10.821, "positions_angstrom": {"In": [[5.013, 0.181, 5.173], [4.981, 0.751, 10.509], [5.407, 6.038, 7.54], [10.406, 2.295, 2.85], [6.502, 7.892, 4.627], [5.103, 9.414, 7.899], [2.09, 4.906, 1.841], [5.021, 2.691, 7.384]], "O": [[8.498, 3.151, 2.64], [6.172, 4.115, 3.557], [0.837, 0.466, 2.369], [4.079, 5.343, 1.169], [7.702, 6.195, 3.147], [0.742, 0.96, 6.979], [1.799, 3.954, 9.894], [10.364, 4.521, 3.604], [6.569, 4.46, 0.745], [9.769, 4.305, 10.747], [6.23, 9.416, 6.12], [0.75, 6.146, 8.442], [9.115, 0.417, 2.982], [1.139, 4.222, 5.998], [3.22, 5.594, 7.41], [8.315, 9.881, 0.555], [2.908, 2.757, 7.283], [1.535, 1.148, 10.31], [10.036, 0.309, 8.99], [0.873, 1.94, 4.519], [5.678, 0.783, 7.118], [4.862, 6.601, 3.903], [0.788, 6.257, 0.807], [7.071, 1.456, 0.629], [6.141, 1.072, 3.555], [10.544, 3.306, 8.188], [2.222, 9.056, 3.433], [5.59, 10.238, 1.278], [5.268, 8.769, 9.915], [2.811, 7.905, 9.586], [3.348, 0.699, 3.133], [9.626, 8.428, 7.951], [4.939, 2.482, 9.46], [6.471, 4.144, 7.5], [4.91, 5.734, 9.518], [6.141, 7.289, 1.01], [6.826, 6.301, 6.014], [4.24, 2.31, 1.236], [7.532, 9.129, 3.165], [8.539, 8.171, 5.31], [9.472, 5.784, 5.707], [8.817, 7.234, 0.093], [0.26, 9.713, 5.214], [1.846, 6.329, 3.459], [6.904, 7.597, 8.314], [3.039, 10.684, 5.787], [4.455, 2.359, 5.216], [3.307, 7.919, 1.473], [1.062, 3.053, 1.433], [9.658, 1.758, 0.492], [3.976, 7.935, 6.68], [3.627, 10.691, 8.837], [3.058, 3.648, 3.313], [7.119, 10.295, 8.999], [3.183, 10.565, 0.626], [1.551, 7.257, 5.788], [8.03, 2.608, 9.352], [10.178, 8.538, 2.727], [8.979, 0.087, 6.033], [4.731, 9.137, 4.029], [0.644, 9.114, 0.276], [8.746, 3.206, 5.867], [1.408, 9.304, 7.999], [8.864, 5.67, 8.485]], "Sn": [[0.486, 5.749, 4.884], [3.944, 9.63, 2.26], [8.359, 4.546, 4.236], [1.998, 9.865, 9.89], [1.663, 0.04, 4.344], [7.247, 0.07, 2.187], [7.253, 8.371, 10.185], [8.484, 7.114, 7.015], [4.823, 2.636, 3.244], [8.465, 3.829, 7.81], [2.355, 1.479, 1.402], [0.244, 2.704, 10.142], [2.222, 7.412, 7.717], [4.309, 7.145, 10.758], [8.122, 3.293, 0.63], [9.297, 9.653, 4.3], [5.856, 5.678, 2.281], [1.764, 4.303, 7.951], [8.418, 0.64, 9.984], [10.482, 10.13, 7.269], [10.308, 6.147, 10.063], [3.215, 7.626, 4.563]], "Zn": [[2.547, 3.061, 5.142], [10.608, 2.406, 6.176], [7.412, 10.768, 6.992], [10.297, 10.118, 1.407], [8.66, 7.539, 2.074], [4.878, 4.03, 10.541], [1.184, 7.915, 1.84], [2.568, 0.815, 7.452]]}}, "structure_relaxed_by_dft": {"cubic_cell_side_angstrom": 10.8, "positions_angstrom": {"In": [[5.015, 0.184, 5.163], [4.968, 0.741, 10.477], [5.401, 6.028, 7.515], [10.384, 2.292, 2.841], [6.49, 7.875, 4.615], [5.08, 9.396, 7.876], [2.085, 4.897, 1.833], [5.006, 2.688, 7.369]], "O": [[8.475, 3.145, 2.631], [6.16, 4.1, 3.551], [0.84, 0.462, 2.366], [4.071, 5.33, 1.162], [7.686, 6.186, 3.145], [0.744, 0.954, 6.943], [1.806, 3.944, 9.874], [10.338, 4.523, 3.575], [6.555, 4.459, 0.743], [9.745, 4.3, 10.724], [6.228, 9.39, 6.109], [0.75, 6.137, 8.43], [9.1, 0.426, 2.985], [1.122, 4.226, 5.98], [3.217, 5.575, 7.395], [8.302, 9.865, 0.553], [2.893, 2.752, 7.272], [1.526, 1.143, 10.291], [10.018, 0.314, 8.968], [0.878, 1.948, 4.502], [5.668, 0.775, 7.124], [4.842, 6.572, 3.896], [0.789, 6.242, 0.804], [7.051, 1.462, 0.629], [6.136, 1.072, 3.548], [10.52, 3.294, 8.175], [2.217, 9.045, 3.431], [5.577, 10.224, 1.279], [5.254, 8.766, 9.9], [2.808, 7.89, 9.571], [3.351, 0.704, 3.142], [9.596, 8.423, 7.955], [4.921, 2.477, 9.438], [6.462, 4.132, 7.489], [4.907, 5.732, 9.489], [6.139, 7.281, 1.008], [6.812, 6.28, 5.991], [4.234, 2.303, 1.229], [7.518, 9.109, 3.153], [8.525, 8.161, 5.307], [9.451, 5.779, 5.688], [8.797, 7.223, 0.089], [0.266, 9.681, 5.209], [1.853, 6.313, 3.453], [6.892, 7.571, 8.3], [3.048, 10.641, 5.786], [4.453, 2.354, 5.213], [3.307, 7.895, 1.483], [1.056, 3.05, 1.428], [9.644, 1.745, 0.498], [3.981, 7.906, 6.665], [3.613, 10.666, 8.829], [3.044, 3.642, 3.305], [7.114, 10.267, 8.979], [3.159, 10.534, 0.637], [1.547, 7.242, 5.784], [8.018, 2.598, 9.332], [10.166, 8.51, 2.732], [8.968, 0.099, 6.011], [4.732, 9.114, 4.021], [0.624, 9.077, 0.259], [8.728, 3.206, 5.848], [1.399, 9.279, 7.981], [8.855, 5.657, 8.463]], "Sn": [[0.476, 5.748, 4.858], [3.938, 9.613, 2.259], [8.332, 4.533, 4.225], [1.979, 9.846, 9.872], [1.663, 0.047, 4.354], [7.235, 0.076, 2.183], [7.241, 8.353, 10.157], [8.467, 7.101, 7.003], [4.805, 2.626, 3.239], [8.447, 3.819, 7.794], [2.351, 1.477, 1.402], [0.244, 2.699, 10.125], [2.223, 7.395, 7.705], [4.303, 7.133, 10.739], [8.103, 3.291, 0.628], [9.286, 9.631, 4.285], [5.841, 5.669, 2.277], [1.751, 4.298, 7.932], [8.402, 0.641, 9.966], [10.458, 10.111, 7.255], [10.289, 6.147, 10.048], [3.208, 7.61, 4.553]], "Zn": [[2.544, 3.063, 5.143], [10.586, 2.404, 6.157], [7.408, 10.736, 6.984], [10.277, 10.1, 1.401], [8.633, 7.535, 2.065], [4.86, 4.025, 10.509], [1.178, 7.9, 1.843], [2.565, 0.811, 7.445]]}}, "run_times": ["r²SCAN response to a field in our DFT code, 4 runs (99 to 104 atoms): 27 to 31 s each on one H100."]}